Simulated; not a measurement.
{"title": "A matched pair for the selective deposition of HfO₂: HfCp(NMe₂)₃, with SiMe₂(NMe₂)₂ as the inhibitor, on W(110) and on SiO₂", "precursor": "HfCp(NMe₂)₃ [(cyclopentadienyl)tris(dimethylamido)hafnium]", "inhibitor": "SiMe₂(NMe₂)₂ [bis(dimethylamino)dimethylsilane]", "co-reactant": "H₂O [water]", "series": ["Selective deposition: each precursor, after SiMe₂(NMe₂)₂ [bis(dimethylamino)dimethylsilane], on two surfaces. The first is bare W(110), and the second is amorphous SiO₂ with 4.1 OH per nm²", "Selective deposition: HfCp(NMe₂)₃ [(cyclopentadienyl)tris(dimethylamido)hafnium], after each inhibitor, on two surfaces. The first is bare W(110), and the second is amorphous SiO₂ with 4.1 OH per nm²"], "method": "Plane-wave PAW DFT, on periodic slabs. Learned potentials quenched any glass and proposed the poses and paths, and r²SCAN+rVV10 refined the lowest, so it gives the structures, bond lengths and charges. The other functionals' energies are single points on those structures, with hybrids only where the slab has a gap. A lower pose or path may exist, and only a few sorts of first reaction were searched. On a layer those were up to three sorts at what is left of the surface, and one attack on the inhibitor.", "known_errors": "Such calculations failed our test of whether they predict a measured selectivity. A kinetic rule, which we fixed beforehand, turned their energies into a call of growth on one surface, on the other, or with no selectivity. It was right for 22 of 50 published cases (44%), where always saying “no selectivity” is right for 25. Of the 25 selective cases it got 6 and had 3 backwards, and it called 9 of the other 25 selective. Where all the functionals agreed it was right for 19 of 38. On 24 further cases it got 11, as does that same guess. This tests the slabs, the energies and that rule together, and says nothing of any one energy's accuracy. The simpler comparisons of rates that are given here weren't tested themselves, and neither they nor the methods' agreement should be read as a forecast of whether or where a film grows. Each surface is one small, ideal patch, which is taken to stay as it is. A rate is that of the most reactive site that was found, however scarce, so a face with few such sites can seem as reactive as one with many. Steps, grain boundaries, dirt, later reactions, the precursor's decomposition in the gas and the growth of nuclei are left out, so a ratio of first steps' rates isn't a film's selectivity. This method's transition states missed our check against measurements: r²SCAN+rVV10 put 18 of 19, mostly of small molecules on silicon and metals, lower against the gas than experiments do, and was off by 0.38 eV on average (76% of their mean size, or 3.7 decades in a rate at 250 °C), and rev-vdW-DF2 by 0.30 eV (59%). A second check judged r²SCAN+rVV10's mean errors by pass marks that we fixed beforehand. Its measurements are mostly of small molecules, and its desorptions mostly of weakly bound ones, near 200 K. The 55 free-energy barriers to desorption from metals were 22% off, mostly too high, which passes, but is no better than guessing one value for all (rev-vdW-DF2 was 30% off, mostly too low, and misses). Without Au and Ag r²SCAN+rVV10's error is 32%, which would miss. The 31 on bare oxides and graphite were 18% off, which passes (rev-vdW-DF2 was 29% off, and misses). The 20 prefactors of desorption were 1.5 decades off, mostly too high, which only just passes, but is no better than guessing one value for all. The 16 free-energy barriers to a first reaction on metals were 26% off, mostly too low, which misses (rev-vdW-DF2 was 26% off, mostly too low, and misses). The 14 free-energy barriers to a layer's decomposition on metals were 51% off, mostly too high, which misses, and is no better than guessing one value for all (rev-vdW-DF2 was 50% off, and misses). The worst was four times too high, in a perfect layer that left its fragments no free site, and 3 more layers gave no value. The 10 chances that a precursor reacts at a collision were 4.2 decades off, too high in 8, which misses, and is no better than guessing one value for all (rev-vdW-DF2 was 4.0 decades off, too high in 8, and misses). About half of those references are our estimates from the dose that saturates a face, whereas the calculation is for its best site. The 12 chances that H₂ or CH₄ reacts at a collision with a metal were 1.6 decades off, too high in 12, which passes (rev-vdW-DF2 was 1.0 decades off, too high in 10, and passes). The 43 full layers' densities were 27% off, which misses. On metals the outcome was right for 42 of 43 molecules that react on heating, and 18 of 27 that leave whole, which misses. Another 5 of its slowest cases hadn't ended. No rate was checked for a precursor of Mo, Ru or Hf, on a native oxide, or for any precursor on a layer. The SiO₂ slab isn't in its lowest form. The values here count from the slab as it was prepared, unless they say otherwise.", "definitions": "Energies are electronic ones, in eV, with no zero-point term. A binding energy, a top and a reaction energy count from the surface and the molecule apart, and are negative where they lie lower. A reaction's top is its highest saddle, or what stands in for one, and its products may lie higher still. Its barrier is that top above the whole molecule's bound state, as it's given. No barrier was searched between that state and the gas or a path's start, so the desorption barrier is taken as the binding's size. A reaction's values are those of the site where its path was followed, and its product may lie lower at another. A table of the fastest reaction's rates takes each method's own fastest at each temperature. But on a layer each reaction's way in from the gas was followed too, and gives the top where it's the harder step. A layer's loss counts from the intact layer, with any co-reactant apart. It's that of one of the better-held molecules, so a weaker one may go sooner, and the last ones later. A method that has no value for it is given r²SCAN+rVV10's in the fates. Those and the uptakes are a freshly dosed layer's, before any co-reactant. A star marks what is bound to the surface, and ·H a molecule or ligand that has taken up a hydrogen.", "rates": {"about": "Rates are by transition-state theory, from each named method's energies on r²SCAN+rVV10's structures, with a value for each temperature. The spread is the range of the methods' logarithms. rev-vdW-DF2 and optB88-vdW are close kin, so their agreement shows little. Gases are ideal, with their translation, rigid rotation, symmetry number and spin. Calculated vibrations are r²SCAN+rVV10's harmonic ones, of the whole molecule and of the surface's light atoms that it engages. A small imaginary one counts as real, and any under 50 cm⁻¹ is raised to that. Estimated vibrations come from a rule of ours, which turns a gas's rigid motions into soft vibrations and is fitted to calculated ones, so their prefactors are only typical ones. On 919 calculated states, most of them outside that fit, it misses the free energy's thermal part by 12% on average (about 13-fold in a rate at 280 °C), and by far more with bulky ligands, so it's shifted to match a like calculated state where there is one. For a bulky precursor that is bonded or reacting on an insulator's layer, that shift instead comes from fits of ours to how tightly its structure is held, made on about 4,000 calculated states. With each face left out in turn, they miss those states' thermal part by 5% on average (about threefold in a rate at 250 °C). They're less sure in the most crowded states, and at a top that is no saddle. On a conductor's layer the same fits are used, and are less sure, since they were made on insulators. They're corrected there by half of their mean miss on the clean face, for that precursor or else for others. Every site is taken to cover 0.2 nm², to match the calculated one, to ignore its neighbours and to trap each molecule that strikes it while it's empty. Desorption follows from that by detailed balance. “At once” marks a constant over kT/h, about 10¹³ s⁻¹, where this theory fails and no spread is given. A reaction's rate is how fast an unreacted site is converted for good, if that were its only reaction. A product can fall back until its by-product leaves, or until a further step uses it up, which is assumed to take a second. Only the time that a site spends unreacted is counted, so a rate can exceed that step's. A layer's group that leaves as a molecule counts as lost only once it's in the gas. An H atom that splits off an arriving molecule on a metal is assumed not to return. The rate includes the wait for a molecule, so it can't exceed the collisions, and methods that all reach that limit may still differ on the barrier. Tunnelling, other conformers and a weakly bound molecule's free gliding are left out, so the spread isn't the whole error. These are single steps on an ideal face, and not rates of growth.", "celsius": [150, 250, 350], "pressures_Pa": {"precursor": 10, "inhibitor": 100, "co-reactant": 100}}, "surfaces": {"W(110)": {"is": "bare W(110)", "work_function_eV": {"r²SCAN+rVV10": 4.99}}, "SiO₂": {"is": "amorphous SiO₂ with 4.1 OH per nm²", "note": "This is one patch of 1.5 nm² of one glass, whose sites differ from each other and from other patches'. It has strained small rings, and hollows about 5 Å deep.", "slab's_band_edges_from_the_vacuum_eV": {"r²SCAN+rVV10": {"highest_filled": -8.15, "lowest_empty": -1.93}, "HSE06-D3(BJ)": {"highest_filled": -9.09, "lowest_empty": -1.75}}}}, "precursor_on_the_clean_surfaces": {"W(110)": {"cell": "1.13 nm², 64 atoms before the gas, 3×3 k-points and 510 eV", "doubts": ["Some of these results are doubtful; see the notes after them."], "whole_molecule": {"held_by": "3 bonds between its Hf and the face's W, 7 bonds between its C and the face's W and 2 bonds between its N and the face's W", "shortest_distances_Å": {"its Hf to the face's W": 2.91, "its C to the face's W": 2.22, "its N to the face's W": 2.3}, "its_most_stretched_bond": "Hf–C, by 90%", "bader_charge_of_the_bound_molecule_e": -1.34, "binding_energy_eV": {"r²SCAN+rVV10": -4.46, "rev-vdW-DF2": -3.85, "optB88-vdW": -3.6, "spread": "0.86 eV (19%)"}, "vibrations": "calculated", "desorption": {"log10_prefactor_per_second_at_250_C": 22.3, "log10_rate_constant_per_second": {"r²SCAN+rVV10": [-31.5, -21.2, -14.2], "rev-vdW-DF2": [-24.2, -15.3, -9.3], "optB88-vdW": [-21.2, -12.9, -7.2], "spread": [10.3, 8.3, 7.0]}}}, "fastest_reaction_by_r²SCAN+rVV10_at_250_C": {"equation": "HfCp(NMe₂)₃ → C₁₁H₂₂HfN₃* + H*, by C–H scission", "doubts": ["Its top is the highest structure on the lowest way through all that DFT's search calculated, and may be no true saddle.", "Some of these results are doubtful; see the notes after them."], "sort": "scission of one of its C–H bonds", "lengths_at_its_top_Å": {"C–H, parting": 1.48}, "bader_charge_of_the_gas's_atoms_at_its_end_e": -2.16, "barrier_eV": {"r²SCAN+rVV10": 0.51, "rev-vdW-DF2": 0.52, "optB88-vdW": 0.62, "spread": "0.11 eV (22%)"}, "vibrations": "calculated", "log10_prefactor_per_second_at_250_C": 12.9, "notes_on_the_results": {"doubts": ["An approximate top stands in for its transition state, so its rate is rough.", "On its path the molecule comes near its periodic image, so the values include that contact."]}}, "log10_rate_of_the_fastest_reaction_per_site_per_second": {"r²SCAN+rVV10": [4.1, 4.1, 4.0], "rev-vdW-DF2": [4.1, 4.1, 4.0], "optB88-vdW": [4.1, 4.1, 4.0], "spread": [0.0, 0.0, 0.0]}, "other_reactions": [{"equation": "HfCp(NMe₂)₃ → Hf(C₅H₅)(NMe₂)₂* + NMe₂*", "doubts": ["Some of these results are doubtful; see the notes after them."], "notes_on_the_results": {"doubts": ["On its path the molecule comes near its periodic image, so the values include that contact.", "Its reaction energy is that of a lower form of the product, to which no way was calculated."]}}, {"equation": "HfCp(NMe₂)₃ → Hf(NMe₂)₃* + C₅H₅*", "no_result": "DFT followed it, but its top, its product or its rate was unsound, so its values are left out. As calculated it wasn't clearly faster than those that are given, though it might be."}], "notes_on_the_results": {"doubts": ["The bound molecule comes within 2.2 Å of its periodic image, so its energy includes that contact.", "The bound molecule has a bond far longer than in the gas (Hf–C, by 90%), so it's only loosely called whole. Its binding, and the barriers that count from it, are those of a molecule that has already opened or partly come apart."]}}, "SiO₂": {"cell": "1.45 nm², 101 atoms before the gas, 1×1 k-points and 540 eV", "doubts": ["Some of these results are doubtful; see the notes after them."], "whole_molecule": {"held_by": "1 hydrogen bond between its N and the face's H", "shortest_distances_Å": {"its N to the face's H": 1.6}, "its_most_stretched_bond": "Hf–N, by 5%", "bader_charge_of_the_bound_molecule_e": 0.15, "binding_energy_eV": {"r²SCAN+rVV10": -1.3, "rev-vdW-DF2": -1.15, "optB88-vdW": -1.51, "HSE06-D3(BJ)": -1.37, "ωB97M-V": -1.32, "spread": "0.36 eV (28%)"}, "vibrations": "calculated", "desorption": {"log10_prefactor_per_second_at_250_C": 20.6, "log10_rate_constant_per_second": {"r²SCAN+rVV10": [6.2, 9.0, 10.9], "rev-vdW-DF2": [8.0, 10.4, 12.0], "optB88-vdW": [3.7, 6.9, 9.1], "HSE06-D3(BJ)": [5.4, 8.3, 10.3], "ωB97M-V": [6.0, 8.8, 10.7], "spread": [4.3, 3.5, 2.9]}}}, "fastest_reaction_by_r²SCAN+rVV10_at_250_C": {"equation": "O–H* + HfCp(NMe₂)₃ → O–Hf(C₅H₅)(NMe₂)₂* + HNMe₂", "sort": "exchange of its NMe₂ with the face's O–H", "lengths_at_its_top_Å": {"O–H, parting": 1.85, "H–N, forming": 1.02, "Hf–O, forming": 2.92}, "barrier_eV": "Its top lies below the bound state that is given.", "reaction_energy_with_the_by_product_in_the_gas_eV": {"r²SCAN+rVV10": -1.74, "rev-vdW-DF2": -1.66, "optB88-vdW": -1.95, "HSE06-D3(BJ)": -1.9, "ωB97M-V": -1.85, "spread": "0.29 eV (17%)"}, "desorption_barrier_of_the_by_product_eV": {"r²SCAN+rVV10": 0.58, "rev-vdW-DF2": 0.46, "optB88-vdW": 0.57, "HSE06-D3(BJ)": 0.44, "ωB97M-V": 0.62, "spread": "0.18 eV (31%)"}, "vibrations": "calculated"}, "log10_rate_of_the_fastest_reaction_per_site_per_second": {"r²SCAN+rVV10": [4.1, 4.1, 4.0], "rev-vdW-DF2": [4.1, 4.1, 4.0], "optB88-vdW": [4.1, 4.1, 4.0], "HSE06-D3(BJ)": [4.1, 4.1, 4.0], "ωB97M-V": [4.1, 4.1, 4.0], "spread": [0.0, 0.0, 0.0]}, "other_reactions": [{"equation": "O–H* + HfCp(NMe₂)₃ → O–Hf(NMe₂)₃* + CpH", "doubts": ["Some of these results are doubtful; see the notes after them."], "r²SCAN+rVV10": {"reaction_energy_with_the_by_product_in_the_gas_eV": -0.67}, "notes_on_the_results": {"doubts": ["Another proposed path, which might be lower, came to nothing in DFT."]}}], "notes_on_the_results": {"doubts": ["One of its paths starts from a minimum at about -1.8 eV in r²SCAN+rVV10, which lies below the bound molecule but wasn't counted as whole. A molecule that settles there is held more firmly, and may face higher barriers, than is given."]}}}, "inhibitor_on_the_clean_surfaces": {"W(110)": {"cell": "1.13 nm², 64 atoms before the gas, 3×3 k-points and 510 eV", "whole_molecule": {"held_by": "2 bonds between its N and the face's W", "shortest_distances_Å": {"its N to the face's W": 2.38}, "its_most_stretched_bond": "Si–N, by 5%", "bader_charge_of_the_bound_molecule_e": -0.11, "binding_energy_eV": {"r²SCAN+rVV10": -1.95, "rev-vdW-DF2": -1.6, "optB88-vdW": -1.61, "spread": "0.35 eV (18%)"}, "vibrations": "calculated", "desorption": {"log10_prefactor_per_second_at_250_C": 20.9, "log10_rate_constant_per_second": {"r²SCAN+rVV10": [-1.4, 2.9, 5.7], "rev-vdW-DF2": [2.7, 6.2, 8.5], "optB88-vdW": [2.5, 6.1, 8.4], "spread": [4.1, 3.3, 2.8]}}}, "fastest_reaction_by_r²SCAN+rVV10_at_250_C": {"equation": "SiMe₂(NMe₂)₂ → C₆H₁₇N₂Si* + H*, by C–H scission", "sort": "scission of one of its C–H bonds", "lengths_at_its_top_Å": {"C–H, parting": 1.41}, "bader_charge_of_the_gas's_atoms_at_its_end_e": -0.96, "barrier_eV": {"r²SCAN+rVV10": 0.21, "rev-vdW-DF2": 0.23, "optB88-vdW": 0.34, "spread": "0.13 eV (62%)"}, "top_eV": {"r²SCAN+rVV10": -1.74, "rev-vdW-DF2": -1.37, "optB88-vdW": -1.27, "spread": "0.47 eV (27%)"}, "vibrations": "calculated and estimated", "log10_prefactor_per_second_at_250_C": 12.4}, "log10_rate_of_the_fastest_reaction_per_site_per_second": {"r²SCAN+rVV10": [5.3, 5.3, 5.2], "rev-vdW-DF2": [5.3, 5.3, 5.2], "optB88-vdW": [5.3, 5.3, 5.2], "spread": [0.0, 0.0, 0.0]}, "other_reactions": [{"equation": "SiMe₂(NMe₂)₂ → SiMe₂(NMe₂)* + NMe₂*", "doubts": ["Some of these results are doubtful; see the notes after them."], "r²SCAN+rVV10": {"top_eV": -1.76}, "notes_on_the_results": {"doubts": ["On its path the molecule comes near its periodic image, so the values include that contact.", "Its reaction energy is that of a lower form of the product, to which no way was calculated."]}}]}, "SiO₂": {"cell": "1.45 nm², 101 atoms before the gas, 1×1 k-points and 540 eV", "whole_molecule": {"held_by": "2 hydrogen bonds between its N and the face's H", "shortest_distances_Å": {"its N to the face's H": 1.6}, "bader_charge_of_the_bound_molecule_e": 0.17, "binding_energy_eV": {"r²SCAN+rVV10": -1.3, "rev-vdW-DF2": -1.23, "optB88-vdW": -1.45, "HSE06-D3(BJ)": -1.28, "ωB97M-V": -1.21, "spread": "0.24 eV (18%)"}, "vibrations": "calculated", "desorption": {"log10_prefactor_per_second_at_250_C": 20.2, "log10_rate_constant_per_second": {"r²SCAN+rVV10": [5.7, 8.5, 10.3], "rev-vdW-DF2": [6.5, 9.1, 10.9], "optB88-vdW": [3.9, 7.0, 9.1], "HSE06-D3(BJ)": [5.9, 8.6, 10.4], "ωB97M-V": [6.7, 9.3, 11.0], "spread": [2.8, 2.3, 1.9]}}}, "fastest_reaction_by_r²SCAN+rVV10_at_250_C": {"equation": "O–H* + SiMe₂(NMe₂)₂ → O–SiMe₂(NMe₂)* + HNMe₂", "sort": "exchange of its NMe₂ with the face's O–H", "lengths_at_its_top_Å": {"O–H, parting": 1.95, "H–N, forming": 1.02, "Si–O, forming": 2.2}, "barrier_eV": {"r²SCAN+rVV10": 0.5, "rev-vdW-DF2": 0.55, "optB88-vdW": 0.45, "HSE06-D3(BJ)": 0.6, "ωB97M-V": 0.35, "spread": "0.25 eV (50%)"}, "top_eV": {"r²SCAN+rVV10": -0.8, "rev-vdW-DF2": -0.68, "optB88-vdW": -0.99, "HSE06-D3(BJ)": -0.69, "ωB97M-V": -0.86, "spread": "0.31 eV (39%)"}, "desorption_barrier_of_the_by_product_eV": {"r²SCAN+rVV10": 0.41, "rev-vdW-DF2": 0.37, "optB88-vdW": 0.54, "HSE06-D3(BJ)": 0.41, "ωB97M-V": 0.45, "spread": "0.17 eV (41%)"}, "vibrations": "calculated", "log10_prefactor_per_second_at_250_C": 11.3}, "log10_rate_of_the_fastest_reaction_per_site_per_second": {"r²SCAN+rVV10": [3.6, 2.3, 1.4], "rev-vdW-DF2": [2.3, 1.2, 0.4], "optB88-vdW": [4.6, 4.1, 2.9], "HSE06-D3(BJ)": [2.3, 1.2, 0.4], "ωB97M-V": [4.4, 2.9, 1.8], "spread": [2.3, 2.9, 2.5]}}}, "inhibitor_layers": {"W(110)": {"form": "a layer of SiC₄H₁₂N and C₂H₆N from SiMe₂(NMe₂)₂, held by Si–W and N–W bonds (SiMe₂(NMe₂)₂ → SiC₄H₁₂N* + C₂H₆N*)", "molecules_in_the_cell": 2, "molecules_per_nm2": 1.3, "height_Å": 4.6, "bonds_to_the_face_of_its_largest_fragment": {"Si–W": {"for_each_molecule": 2.0, "mean_Å": 2.73}, "N–W": {"for_each_molecule": 1.0, "mean_Å": 2.28}}, "share_of_the_face_hidden_from_above": 0.83, "widest_opening_from_above_Å": 2.0, "widest_opening_with_one_missing_Å": 6.2, "energy_of_adding_the_first_eV": {"r²SCAN+rVV10": -3.34, "rev-vdW-DF2": -3.0, "optB88-vdW": -2.93, "spread": "0.41 eV (12%)"}, "loss_by_heat": {"equation": "C₄H₁₂NSi* → CH₃* + C₃H₉NSi*", "doubts": ["Only the scission of one of each molecule's Si–C bonds was searched. Its other bonds may part far sooner.", "Some of these results are doubtful; see the notes after them."], "top_eV": {"r²SCAN+rVV10": 0.74, "rev-vdW-DF2": 0.73, "optB88-vdW": 0.76, "spread": "0.03 eV (4%)"}, "reaction_energy_eV": {"r²SCAN+rVV10": 0.48, "rev-vdW-DF2": 0.46, "optB88-vdW": 0.49, "spread": "0.03 eV (6%)"}, "vibrations": "calculated and estimated", "log10_rate_of_crossing_its_top_per_molecule_per_second": {"r²SCAN+rVV10": [4.2, 5.9, 7.0], "rev-vdW-DF2": [4.4, 6.0, 7.1], "optB88-vdW": [4.0, 5.7, 6.9], "spread": [0.4, 0.3, 0.2]}, "notes_on_the_results": {"doubts": ["By r²SCAN+rVV10 at 250 °C its product mostly falls back, so its rate of crossing is an upper limit on its decomposing by this path.", "In C₄H₁₂NSi* → CH₃* + C₃H₉NSi* nothing was followed to the gas. Its products lie where the path ended, which may be far above their lowest places. So the molecule may decompose nearly as fast as it crosses that top."]}}, "loss_by_H₂O": {"equation": "C₄H₁₂NSi* + H₂O → C₄H₁₃NOSi + H*", "doubts": ["Some of these results are doubtful; see the notes after them."], "top_eV": {"r²SCAN+rVV10": -0.08, "rev-vdW-DF2": 0.04, "optB88-vdW": 0.07, "spread": "0.15 eV"}, "reaction_energy_with_the_by_product_in_the_gas_eV": {"r²SCAN+rVV10": 0.48, "rev-vdW-DF2": 0.45, "optB88-vdW": 0.45, "spread": "0.03 eV (6%)"}, "vibrations": "calculated", "log10_rate_per_molecule_per_second": {"r²SCAN+rVV10": [-5.7, -0.9, 2.3], "rev-vdW-DF2": [-2.1, 1.9, 2.4], "optB88-vdW": [-2.4, 1.7, 2.1], "spread": [3.6, 2.8, 0.3]}, "notes_on_the_results": {"doubts": ["Its path passes through a minimum at -1.71 eV in r²SCAN+rVV10, and its rate includes the wait there, with another state's vibrations standing in for that minimum's.", "The layer is crowded, in that its weakest molecule gains 0.4 eV less than a lone one in r²SCAN+rVV10. Any one molecule's loss can relieve that, so a fast loss may only thin the layer."]}}}, "SiO₂": {"form": "a layer of SiC₄H₁₂N from SiMe₂(NMe₂)₂, held by Si–O bonds, in place of some of the face's H (SiMe₂(NMe₂)₂ + H* → SiC₄H₁₂N* + C₂H₇N)", "molecules_in_the_cell": 3, "molecules_per_nm2": 2.1, "height_Å": 3.8, "bonds_to_the_face": {"Si–O": {"for_each_molecule": 1.0, "mean_Å": 1.68}}, "share_of_the_face_hidden_from_above": 0.74, "widest_opening_from_above_Å": 4.0, "widest_opening_with_one_missing_Å": 6.1, "face's_protons_left_in_the_cell": {"O–H": 3}, "energy_of_adding_the_first_eV": {"r²SCAN+rVV10": -1.47, "rev-vdW-DF2": -1.4, "optB88-vdW": -1.56, "HSE06-D3(BJ)": -1.49, "ωB97M-V": -1.41, "spread": "0.16 eV (11%)"}, "loss_by_heat": {"equation": "C₄H₁₂NOSi* + H* → C₄H₁₃NOSi", "doubts": ["Some of these results are doubtful; see the notes after them."], "top_eV": {"r²SCAN+rVV10": 2.06, "rev-vdW-DF2": 1.89, "optB88-vdW": 1.96, "HSE06-D3(BJ)": 2.03, "ωB97M-V": 2.03, "spread": "0.17 eV (8%)"}, "reaction_energy_with_the_by_product_in_the_gas_eV": {"r²SCAN+rVV10": 2.52, "rev-vdW-DF2": 2.26, "optB88-vdW": 2.59, "HSE06-D3(BJ)": 2.54, "ωB97M-V": 2.56, "spread": "0.33 eV (13%)"}, "vibrations": "calculated", "log10_rate_per_molecule_per_second": {"r²SCAN+rVV10": [-11.2, -6.6, -3.4], "rev-vdW-DF2": [-9.2, -4.9, -2.0], "optB88-vdW": [-10.5, -5.7, -2.6], "HSE06-D3(BJ)": [-10.9, -6.3, -3.2], "ωB97M-V": [-10.9, -6.3, -3.2], "spread": [2.0, 1.7, 1.4]}, "notes_on_the_results": {"doubts": ["Another proposed path, which might be lower, came to nothing in DFT.", "A path with a saddle 0.22 eV lower was passed over, for its poorer product or its other stages.", "The layer is crowded, in that its weakest molecule gains 0.5 eV less than a lone one in r²SCAN+rVV10. Any one molecule's loss can relieve that, so a fast loss may only thin the layer."]}}, "loss_by_H₂O": {"equation": "C₄H₁₂NSi* + H₂O → C₄H₁₃NOSi + H*", "doubts": ["Some of these results are doubtful; see the notes after them."], "top_eV": {"r²SCAN+rVV10": 0.93, "rev-vdW-DF2": 0.92, "optB88-vdW": 0.92, "HSE06-D3(BJ)": 1.05, "ωB97M-V": 1.04, "spread": "0.13 eV (14%)"}, "reaction_energy_with_the_by_product_in_the_gas_eV": {"r²SCAN+rVV10": 0.35, "rev-vdW-DF2": 0.25, "optB88-vdW": 0.52, "HSE06-D3(BJ)": 0.47, "ωB97M-V": 0.52, "spread": "0.27 eV (77%)"}, "vibrations": "calculated", "log10_rate_per_molecule_per_second": {"r²SCAN+rVV10": [-10.5, -8.3, -6.8], "rev-vdW-DF2": [-10.3, -8.2, -6.7], "optB88-vdW": [-10.3, -8.2, -6.7], "HSE06-D3(BJ)": [-11.8, -9.4, -7.7], "ωB97M-V": [-11.7, -9.3, -7.7], "spread": [1.5, 1.2, 1.0]}, "notes_on_the_results": {"doubts": ["The layer is crowded, in that its weakest molecule gains 0.5 eV less than a lone one in r²SCAN+rVV10. Any one molecule's loss can relieve that, so a fast loss may only thin the layer."]}}}}, "precursor_on_a_full_layer": {"W(110)": {"note": "These take the layer as given, though r²SCAN+rVV10 doesn't show it to stay at 150 or 250 or 350 °C.", "cell": "1.48 nm², with 138 atoms in the slab and its layer, 2×2 k-points and a cutoff of 510 eV", "not_searched": ["The clean face's reaction HfCp(NMe₂)₃ → Hf(NMe₂)₃* + C₅H₅* wasn't searched here."], "whole_molecule": {"held_by": "no bond or hydrogen bond, going by distances", "shortest_distances_Å": {"its H to an inhibitor's H": 2.13}, "height_of_its_Hf_above_the_undisturbed_layer's_highest_heavy_atom_Å": 3.3, "bader_charge_of_the_bound_molecule_e": -0.01, "binding_energy_eV": {"r²SCAN+rVV10": -0.76, "rev-vdW-DF2": -0.62, "optB88-vdW": -0.9, "spread": "0.28 eV (37%)"}, "vibrations": "estimated", "desorption": {"log10_prefactor_per_second_at_250_C": 19.1, "log10_rate_constant_per_second": {"r²SCAN+rVV10": [11.4, 12.9, "at once"], "rev-vdW-DF2": ["at once", "at once", "at once"], "optB88-vdW": [9.8, 11.6, 12.8]}}}, "fastest_reaction_by_r²SCAN+rVV10_at_250_C": {"equation": "HfCp(NMe₂)₃ → C₁₁H₂₂HfN₃* + H*, by C–H scission", "doubts": ["Some of these results are doubtful; see the notes after them."], "sort": "scission of one of its C–H bonds", "lengths_at_its_top_Å": {"C–H, parting": 1.47}, "barrier_eV": {"r²SCAN+rVV10": 1.45, "rev-vdW-DF2": 1.55, "optB88-vdW": 1.57, "spread": "0.12 eV (8%)"}, "top_eV": {"r²SCAN+rVV10": 0.69, "rev-vdW-DF2": 0.93, "optB88-vdW": 0.68, "spread": "0.25 eV (36%)"}, "reaction_energy_eV": {"r²SCAN+rVV10": -0.36, "rev-vdW-DF2": 0.07, "optB88-vdW": -0.11, "spread": "0.43 eV (119%)"}, "vibrations": "estimated", "log10_prefactor_per_second_at_250_C": 12.2, "notes_on_the_results": {"doubts": ["By r²SCAN+rVV10 at 250 °C its H could return within a second, so its rate holds only if that H is carried off.", "The search moved inhibitors by up to 2.5 Å across the face, and the energies include that. No barrier to those moves was calculated, so the layer may block more than this shows."]}}, "log10_rate_of_the_fastest_reaction_per_site_per_second": {"r²SCAN+rVV10": [-9.8, -8.5, -7.6], "rev-vdW-DF2": [-12.6, -10.8, -9.5], "optB88-vdW": [-9.6, -8.4, -7.5], "spread": [3.0, 2.4, 2.0]}, "other_reactions": [{"equation": "HfCp(NMe₂)₃ → Hf(C₅H₅)(NMe₂)₂* + NMe₂*", "doubts": ["Some of these results are doubtful; see the notes after them."], "r²SCAN+rVV10": {"top_eV": 2.12, "reaction_energy_eV": 0.97}, "notes_on_the_results": {"doubts": ["Its saddle wasn't followed down to the reactants and the products.", "Its product is a lower form that another search met, perhaps at another place, and no path to that form was searched.", "The search moved inhibitors by up to 2.5 Å across the face, and the energies include that. No barrier to those moves was calculated, so the layer may block more than this shows."]}}]}, "SiO₂": {"cell": "1.45 nm², with 152 atoms in the slab and its layer, 1×1 k-points and a cutoff of 540 eV", "not_searched": ["The clean face's reaction O–H* + HfCp(NMe₂)₃ → O–Hf(NMe₂)₃* + CpH wasn't searched here."], "whole_molecule": {"held_by": "no bond or hydrogen bond, going by distances", "shortest_distances_Å": {"its H to an inhibitor's H": 2.27}, "height_of_its_Hf_above_the_undisturbed_layer's_highest_heavy_atom_Å": 1.7, "bader_charge_of_the_bound_molecule_e": 0.0, "binding_energy_eV": {"r²SCAN+rVV10": -0.79, "rev-vdW-DF2": -0.73, "optB88-vdW": -1.12, "HSE06-D3(BJ)": -0.86, "ωB97M-V": -0.93, "spread": "0.39 eV (49%)"}, "vibrations": "estimated", "desorption": {"log10_prefactor_per_second_at_250_C": 19.1, "log10_rate_constant_per_second": {"r²SCAN+rVV10": [11.0, 12.6, "at once"], "rev-vdW-DF2": [11.7, "at once", "at once"], "optB88-vdW": [7.1, 9.4, 10.9], "HSE06-D3(BJ)": [10.2, 11.9, 13.1], "ωB97M-V": [9.4, 11.3, 12.5], "spread": [4.6, null, null]}}}, "fastest_reaction_by_r²SCAN+rVV10_at_250_C": {"equation": "O–H* + HfCp(NMe₂)₃ → O–Hf(C₅H₅)(NMe₂)₂* + HNMe₂", "doubts": ["Some of these results are doubtful; see the notes after them."], "sort": "exchange of its NMe₂ with the face's O–H", "lengths_at_its_top_Å": {"O–H, parting": 1.84, "H–N, forming": 1.03, "Hf–O, forming": 3.12}, "barrier_eV": {"r²SCAN+rVV10": 0.5, "rev-vdW-DF2": 0.69, "optB88-vdW": 0.62, "HSE06-D3(BJ)": 0.61, "ωB97M-V": 0.37, "spread": "0.32 eV (64%)"}, "top_eV": {"r²SCAN+rVV10": -0.3, "rev-vdW-DF2": -0.04, "optB88-vdW": -0.5, "HSE06-D3(BJ)": -0.24, "ωB97M-V": -0.56, "spread": "0.52 eV (173%)"}, "reaction_energy_with_the_by_product_in_the_gas_eV": {"r²SCAN+rVV10": -0.55, "rev-vdW-DF2": -0.31, "optB88-vdW": -0.66, "HSE06-D3(BJ)": -0.57, "ωB97M-V": -0.82, "spread": "0.51 eV (93%)"}, "desorption_barrier_of_the_by_product_eV": {"r²SCAN+rVV10": 0.46, "rev-vdW-DF2": 0.26, "optB88-vdW": 0.45, "HSE06-D3(BJ)": 0.26, "ωB97M-V": 0.57, "spread": "0.31 eV (67%)"}, "vibrations": "calculated and estimated", "log10_prefactor_per_second_at_250_C": 9.8, "notes_on_the_results": {"doubts": ["Its saddle wasn't followed down to the reactants and the products.", "Other bonds changed too, or an inhibitor was pushed up, and the energies include that."]}}, "log10_rate_of_the_fastest_reaction_per_site_per_second": {"r²SCAN+rVV10": [-4.8, -4.9, -5.0], "rev-vdW-DF2": [-7.9, -7.4, -7.1], "optB88-vdW": [-2.3, -3.0, -3.3], "HSE06-D3(BJ)": [-5.4, -5.4, -5.4], "ωB97M-V": [-1.6, -2.4, -2.8], "spread": [6.3, 5.0, 4.3]}, "other_reactions": [{"equation": "O–[C₄H₁₂NSi]* + HfCp(NMe₂)₃ → O–Hf(C₅H₅)(NMe₂)₂* + [C₄H₁₂NSi]NMe₂, where the inhibitor's group is in square brackets", "doubts": ["Some of these results are doubtful; see the notes after them."], "r²SCAN+rVV10": {"top_eV": 1.37, "reaction_energy_with_the_by_product_in_the_gas_eV": -0.39}, "notes_on_the_results": {"doubts": ["Its saddle wasn't followed down to the reactants and the products."]}}]}}, "precursor_on_a_layer_with_one_molecule_missing": {"W(110)": {"note": "These take the layer as given, though r²SCAN+rVV10 doesn't show it to stay at 150 or 250 or 350 °C.", "cell": "1.48 nm², with 111 atoms in the slab and its layer, 2×2 k-points and a cutoff of 510 eV", "not_searched": ["No further reaction was searched, since in the learned potential the precursor reacts freely with the face itself."], "whole_molecule": {"held_by": "bonding of its C to the face's W", "shortest_distances_Å": {"its C to the face's W": 2.14}, "height_of_its_Hf_above_the_undisturbed_layer's_highest_heavy_atom_Å": 0.8, "bader_charge_of_the_bound_molecule_e": -1.04, "binding_energy_eV": {"r²SCAN+rVV10": -2.18, "rev-vdW-DF2": -1.8, "optB88-vdW": -1.78, "spread": "0.40 eV (18%)"}, "vibrations": "estimated", "desorption": {"log10_prefactor_per_second_at_250_C": 20.7, "log10_rate_constant_per_second": {"r²SCAN+rVV10": [-5.8, -0.7, 2.7], "rev-vdW-DF2": [-1.2, 3.0, 5.8], "optB88-vdW": [-1.0, 3.1, 5.9], "spread": [4.8, 3.8, 3.2]}}}, "fastest_reaction_by_r²SCAN+rVV10_at_250_C": {"equation": "HfCp(NMe₂)₃ → C₁₁H₂₂HfN₃* + H*, by C–H scission", "doubts": ["Some of these results are doubtful; see the notes after them."], "sort": "scission of one of its C–H bonds", "lengths_at_its_top_Å": {"C–H, parting": 1.53}, "barrier_eV": {"r²SCAN+rVV10": 0.51, "rev-vdW-DF2": 0.49, "optB88-vdW": 0.5, "spread": "0.02 eV (4%)"}, "top_eV": {"r²SCAN+rVV10": -1.67, "rev-vdW-DF2": -1.31, "optB88-vdW": -1.29, "spread": "0.38 eV (23%)"}, "reaction_energy_eV": {"r²SCAN+rVV10": -3.11, "rev-vdW-DF2": -2.54, "optB88-vdW": -2.45, "spread": "0.66 eV (21%)"}, "vibrations": "estimated", "log10_prefactor_per_second_at_250_C": 13.9, "notes_on_the_results": {"doubts": ["Its saddle wasn't followed down to the reactants and the products.", "Its product is a lower form that another search met, perhaps at another place, and no path to that form was searched."]}}, "log10_rate_of_the_fastest_reaction_per_site_per_second": {"r²SCAN+rVV10": [4.1, 4.1, 4.0], "rev-vdW-DF2": [4.1, 4.1, 4.0], "optB88-vdW": [4.1, 4.1, 4.0], "spread": [0.0, 0.0, 0.0]}}, "SiO₂": {"cell": "1.45 nm², with 135 atoms in the slab and its layer, 1×1 k-points and a cutoff of 540 eV", "not_searched": ["The clean face's reaction O–H* + HfCp(NMe₂)₃ → O–Hf(NMe₂)₃* + CpH wasn't searched here."], "whole_molecule": {"held_by": "no bond or hydrogen bond, going by distances", "shortest_distances_Å": {"its H to the face's Si": 3.0}, "height_of_its_Hf_above_the_undisturbed_layer's_highest_heavy_atom_Å": 0.9, "bader_charge_of_the_bound_molecule_e": 0.01, "binding_energy_eV": {"r²SCAN+rVV10": -0.88, "rev-vdW-DF2": -0.81, "optB88-vdW": -1.17, "HSE06-D3(BJ)": -0.95, "ωB97M-V": -0.98, "spread": "0.36 eV (41%)"}, "vibrations": "estimated", "desorption": {"log10_prefactor_per_second_at_250_C": 19.1, "log10_rate_constant_per_second": {"r²SCAN+rVV10": [10.0, 11.8, 12.9], "rev-vdW-DF2": [10.8, 12.4, "at once"], "optB88-vdW": [6.5, 8.9, 10.5], "HSE06-D3(BJ)": [9.1, 11.0, 12.3], "ωB97M-V": [8.8, 10.8, 12.1], "spread": [4.3, 3.5, null]}}}, "fastest_reaction_by_r²SCAN+rVV10_at_250_C": {"equation": "O–H* + HfCp(NMe₂)₃ → O–Hf(C₅H₅)(NMe₂)₂* + HNMe₂", "sort": "exchange of its NMe₂ with the face's O–H", "lengths_at_its_top_Å": {"O–H, parting": 1.19, "H–N, forming": 1.31, "Hf–O, forming": 3.59}, "barrier_eV": {"r²SCAN+rVV10": 0.18, "rev-vdW-DF2": 0.22, "optB88-vdW": 0.14, "HSE06-D3(BJ)": 0.14, "ωB97M-V": 0.15, "spread": "0.08 eV (44%)"}, "top_eV": {"r²SCAN+rVV10": -0.7, "rev-vdW-DF2": -0.58, "optB88-vdW": -1.03, "HSE06-D3(BJ)": -0.81, "ωB97M-V": -0.83, "spread": "0.45 eV (64%)"}, "reaction_energy_with_the_by_product_in_the_gas_eV": {"r²SCAN+rVV10": -1.35, "rev-vdW-DF2": -1.22, "optB88-vdW": -1.6, "HSE06-D3(BJ)": -1.53, "ωB97M-V": -1.58, "spread": "0.38 eV (28%)"}, "desorption_barrier_of_the_by_product_eV": {"r²SCAN+rVV10": 0.53, "rev-vdW-DF2": 0.4, "optB88-vdW": 0.55, "HSE06-D3(BJ)": 0.39, "ωB97M-V": 0.61, "spread": "0.22 eV (42%)"}, "vibrations": "calculated and estimated", "log10_prefactor_per_second_at_250_C": 12.3, "notes_on_the_results": {"doubts": ["The search met a form of the layer that lies 0.30 eV below the one that it was given, and its energies count from that."]}}, "log10_rate_of_the_fastest_reaction_per_site_per_second": {"r²SCAN+rVV10": [4.0, 3.2, 2.3], "rev-vdW-DF2": [3.4, 2.2, 1.4], "optB88-vdW": [4.1, 4.1, 4.0], "HSE06-D3(BJ)": [4.1, 3.9, 3.2], "ωB97M-V": [4.1, 4.0, 3.3], "spread": [0.7, 1.9, 2.6]}, "other_reactions": [{"equation": "O–[C₄H₁₂NSi]* + HfCp(NMe₂)₃ → O–Hf(C₅H₅)(NMe₂)₂* + [C₄H₁₂NSi]NMe₂, where the inhibitor's group is in square brackets", "r²SCAN+rVV10": {"top_eV": 1.24, "reaction_energy_with_the_by_product_in_the_gas_eV": -0.46}, "notes_on_the_results": {"doubts": ["The search met a form of the layer that lies 0.30 eV below the one that it was given, and its energies count from that."]}}], "notes_on_the_results": {"doubts": ["The search met a form of the layer that lies 0.30 eV below the one that it was given, and its energies count from that."]}}}, "comparison": {"about": "These are calculated steps on ideal slabs, and no forecast of whether or where a film grows, even where the methods agree. A rule that we built on such steps called 22 of 50 published cases of selective deposition rightly (44%), where always saying “no selectivity” gets 25. What follows comes from the same states as the rates above. The precursor's uptake is how often an empty site gains it for at least a second. Where the bound molecule stays that long, every collision is assumed to count, less any that a calculated saddle before that state turns back. Otherwise it's the collisions times the chance of its likeliest reaction that leaves its central atom there. It has a range where a product can fall back or carry that atom off, or where the whole molecule, if it ignored its neighbours, would fill most sites but leaves within a second, as the further step that uses that state up takes a second or no time. Where r²SCAN+rVV10 has a by-product leave within that second, its calculated exit is the further step, and gives no range. By our own criterion the inhibitor stays where a lone molecule takes the layer's form within 100 s at 100 Pa, and then can't return to the gas within a second. A form that loses an H to a metal, or an acidic one to a bare metallic nitride's N or a metal's adsorbed O (whose hop to the metal is assumed), stays instead unless it's over 0.2 eV uphill in free energy, with that H adsorbed or gone as H₂ at 0.1 Pa, and always where we lack the H's energy. The layer is then taken to be complete, unless heat removes one of its molecules, or takes one over the top of a scission on a metal (other than a β hydrogen's), within a second, which may only thin it, and the precursor then has no rate. Nor has it where a form that wouldn't last crosses such a top, or loses one of two fragments other than H, sooner than it returns to the gas. Otherwise, where no form stays the surface is taken to be clean, though a few molecules may still break there, and where only another form does, whose layer wasn't calculated, the precursor has no rate. A layer is full by our own cut-off on what a further molecule gains, and a missing molecule's site is as it was before the inhibitor came. Further bonds, cross-links and reactions of a molecule's leftover ligands are left out, and only a few sorts of loss were searched. A form that has given off a by-product is assumed not to return, though on a hydroxylated oxide it might, by taking a neighbouring OH's proton.", "the_inhibitor's_fate": {"W(110)": {"note": "These leave out a possible way of decomposing, which wasn't searched.", "r²SCAN+rVV10": ["thins or decomposes", "thins or decomposes", "thins or decomposes"], "rev-vdW-DF2": ["thins or decomposes", "thins or decomposes", "thins or decomposes"], "optB88-vdW": ["thins or decomposes", "thins or decomposes", "thins or decomposes"]}, "SiO₂": {"r²SCAN+rVV10": ["stays", "stays", "stays"], "rev-vdW-DF2": ["stays", "stays", "stays"], "optB88-vdW": ["stays", "stays", "stays"], "HSE06-D3(BJ)": ["stays", "stays", "stays"], "ωB97M-V": ["stays", "stays", "stays"]}}, "log10_of_the_precursor's_uptake_on_W(110)_over_that_on_SiO₂": {"without the inhibitor": {"r²SCAN+rVV10": [0.0, 0.0, 0.0], "rev-vdW-DF2": [0.0, 0.0, 0.0], "optB88-vdW": [0.0, 0.0, 0.0], "spread": [0.0, 0.0, 0.0]}}, "at_250_C": {"the inhibitor": "By r²SCAN+rVV10, on W(110) the inhibitor thins or decomposes, and on SiO₂ it stays. On W(110) heat breaks up a better-held molecule of the layer in very roughly 10^-6 s (C₄H₁₂NSi* → CH₃* + C₃H₉NSi*, +0.5 eV), though its fragments may rejoin. What that leaves can differ from the calculated gap. On W(110) H₂O removes a better-held molecule of the layer in about 10^1 s (C₄H₁₂NSi* + H₂O → C₄H₁₃NOSi + H*, +0.5 eV), which may only thin it, as it's crowded. What that leaves can differ from the calculated gap. On SiO₂ one more molecule would still lower the free energy, by up to 0.5 eV, so a real layer may be denser, and may block better. On SiO₂ each of its molecules keeps a reactive group on its Si, whose further reactions are left out.", "without the inhibitor": "By r²SCAN+rVV10, on W(110) the precursor binds by 4.5 eV and stays, and is assumed to be taken up at every collision, which is an upper limit, as any barrier on its way in is left out. On W(110) its bound state already has a bond far longer than in the gas, and so is partly reacted. On SiO₂ the precursor is taken up by reacting (O–H* + HfCp(NMe₂)₃ → O–Hf(C₅H₅)(NMe₂)₂* + HNMe₂), at about 10^4 s⁻¹. Its calculated uptake is within tenfold on the two by all 3 methods. It's over 1 s⁻¹ on both by all 3 methods."}}, "run_times": {"about": "Measured hours of all the calculations that this pair draws on, most of which other records share. A card is a GPU.", "programs": ["dft", "dft", "PET-MAD-S 1.6.0", "dft-python", "simple-dftd3 1.7"], "r²SCAN+rVV10": {"core_hours": 2109.19, "card_hours": 0.39}, "rev-vdW-DF2": {"core_hours": 162.67}, "optB88-vdW": {"core_hours": 172.16}, "HSE06-D3(BJ)": {"core_hours": 24.32, "card_hours": 0.21}, "ωB97M-V": {"core_hours": 49.47, "card_hours": 0.41}, "searches, and other runs": {"core_hours": 734.85, "card_hours": 0.24}}}